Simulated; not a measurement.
{"formula": "Ca3Cr3N5", "space_group": "P-1", "property": "lattice thermal conductivity", "of": {"temperature_K": 300}, "method": {"name": "the phonons' Boltzmann equation with three-phonon, four-phonon and isotope scattering but none by electrons or spins, and wave-like tunnelling between branches, on forces from r²SCAN", "program": "The DFT code, phono3py 4.13 and FourPhonon 1.3, with our own scripts for the force constants", "known_error": "In our test on six metals, against the lattice's part in published calculations that have the electrons' scattering, three came within 15% and three were about 2 to 4 times too high, and four carbides and nitrides that we checked for their high values were 4 to 9 times too high."}, "notes": ["The crystal is taken as perfectly ordered, and any mixing of its elements on one kind of site, as in a solid solution, would usually lower the conductivity, and greatly if their masses differ widely.", "The conductivity is a mean over directions, for the perfect lattice as it is at 0 K, whether or not that survives to this temperature.", "The force constants were fitted to the forces in 136 randomly displaced supercells, without the long-range forces of Born charges, which need a gap.", "The forces are those of the antiferromagnetic state that was calculated, at 0 K. Heat that the spins carry is left out, and so is their scattering of phonons. That scattering would lower the lattice's part, above all where the spins are disordered.", "In r²SCAN the crystal has no gap, or one of under 0.1 eV. Heat that electrons carry, which is most of a good metal's, is left out, and so is their scattering of phonons. In our test, InAs, InSb and black phosphorus, whose calculated gaps are under 0.1 eV, came within 13% of their measured conductivities. Cu, TiC and θ-TaN came within 15% of the lattice's part in published calculations that have that scattering, but W was 4 times as high. Al was about 2 to 3.5 times as high as published even without it. TiN, HfN, TaC and NbC, which were checked for their high values, were 4 to 9 times as high as published lattice parts.", "The strongest bonds set the cubic forces' share, which says little of a loosely held atom.", "The carriers' medians are weighted by the heat that each mode carries, and that of the free path needn't be the product of the other two. These medians follow whichever modes still carry the heat, so more scattering can raise them.", "Branches are counted from the lowest at each wavevector.", "The phonons' mesh has 315 wavevectors, and a listed mode's share of the heat is that of all its equivalent wavevectors together. The modes nearest Γ also stand for the longer waves that the mesh misses, so their shares, and those of the lowest frequencies, depend on the mesh.", "Tunnelling between branches is in the conductivity, and is left out of the shares of the heat and of the medians.", "An element's sites are numbered in the order in which the structure lists them.", "The heat capacity and the diffusivity too are the vibrations' alone.", "The supercells' electrons are smeared by 0.2 eV, which weakens any anomaly that comes from the Fermi surface.", "Wavevectors q are in the reciprocal axes of the conventional cell.", "The remaining notes are on the crystal's structure and ground state.", "r²SCAN can give a metal moments that are too large, or that the real one lacks, and can choose the wrong order.", "r²SCAN puts the magnetic metals Cr, Fe and Co too low in energy beside many of their compounds, so this crystal's energy above the hull may be too high."], "caution": "The crystal's structure or ground state is in some doubt; see the notes after the results.", "structure": {"cell": {"a": 5.682, "b": 6.9, "c": 8.255, "alpha": 107.7, "beta": 104.54, "gamma": 96.08}, "sites": [["Ca", "2i", 0.1549, 0.1654, 0.2025], ["Ca", "2i", 0.1659, 0.3645, 0.8818], ["Ca", "2i", 0.3153, 0.924, 0.6081], ["Cr", "2i", 0.2063, 0.4594, 0.5674], ["Cr", "2i", 0.3748, 0.6215, 0.2947], ["Cr", "2i", 0.4011, 0.8191, 0.9693], ["N", "2i", 0.1034, 0.5665, 0.3765], ["N", "2i", 0.26, 0.032, 0.9031], ["N", "2i", 0.2595, 0.7252, 0.1085], ["N", "2i", 0.3397, 0.2117, 0.511], ["N", "2i", 0.4632, 0.6073, 0.7939]], "relaxed_in": "r²SCAN", "starting_structure": "a calculated one from the Materials Project"}, "values": {"conductivity_W_per_m_K": 3.0, "conductivity_by_axis_W_per_m_K": {"a": 3.3, "b": 2.9, "c": 3.2}, "principal_conductivities_W_per_m_K": [2.6, 2.9, 3.6], "isotopically_pure_conductivity_W_per_m_K": 3.1, "conductivity_in_100_nm_grains_W_per_m_K": 2.3, "conductivity_by_axis_within_one_100_nm_grain_W_per_m_K": {"a": 2.5, "b": 2.2, "c": 2.5}, "frequency_below_which_heat_is_carried_in_100_nm_grains_cm-1": {"50%": 67, "90%": 214}, "percent_of_heat_by_the_lowest_three_branches_in_100_nm_grains": 63, "lattice_thermal_diffusivity_mm2_per_s": 1.2, "isochoric_heat_capacity_MJ_per_m3_K": 2.49, "heat_carriers": {"median_free_path_nm": 34, "median_speed_km_per_s": 3.5, "median_lifetime_ps": 7.9, "percent_of_heat_capacity_that_carries_half_the_heat": 0.34}, "frequency_below_which_heat_is_carried_cm-1": {"50%": 58, "90%": 186}, "percent_of_heat_by_frequency_cm-1": {"0 to 50": 35, "50 to 75": 33, "75 to 100": 9, "100 to 125": 5, "125 to 150": 4, "150 to 175": 3, "175 to 200": 3, "200 to 225": 2, "225 to 250": 2, "over 250": 4}, "percent_of_heat_by_branch": {"1": 21, "2": 29, "3": 24, "4": 3, "5": 2, "6": 2, "7 to 66": 20}, "modes_that_carry_the_most_heat": [{"branch": 3, "at": "q = (0, 1/7, 0)", "equivalent_wavevectors": 2, "frequency_cm-1": 50, "speed_km_per_s": 6.6, "lifetime_ps": 18, "percent_of_heat": 4.9}, {"branch": 2, "at": "q = (1/9, 0, 0)", "equivalent_wavevectors": 2, "frequency_cm-1": 25, "speed_km_per_s": 4.2, "lifetime_ps": 32, "percent_of_heat": 3.3}, {"branch": 3, "at": "q = (1/9, 0, 0)", "equivalent_wavevectors": 2, "frequency_cm-1": 46, "speed_km_per_s": 6.6, "lifetime_ps": 13, "percent_of_heat": 3.3}, {"branch": 2, "at": "q = (0, 1/7, 0)", "equivalent_wavevectors": 2, "frequency_cm-1": 30, "speed_km_per_s": 4.2, "lifetime_ps": 28, "percent_of_heat": 3.2}, {"branch": 1, "at": "q = (1/9, 0, −1/5)", "equivalent_wavevectors": 2, "frequency_cm-1": 36, "speed_km_per_s": 4.0, "lifetime_ps": 26, "percent_of_heat": 2.8}, {"branch": 3, "at": "q = (0, 1/7, −1/5)", "equivalent_wavevectors": 2, "frequency_cm-1": 66, "speed_km_per_s": 6.7, "lifetime_ps": 8.5, "percent_of_heat": 2.6}, {"branch": 3, "at": "q = (1/9, −1/7, 0)", "equivalent_wavevectors": 2, "frequency_cm-1": 61, "speed_km_per_s": 6.4, "lifetime_ps": 11, "percent_of_heat": 2.5}, {"branch": 3, "at": "q = (1/9, 0, −1/5)", "equivalent_wavevectors": 2, "frequency_cm-1": 67, "speed_km_per_s": 6.8, "lifetime_ps": 7.9, "percent_of_heat": 2.5}], "heat_capacity_weighted_anharmonic_linewidth_percent_of_frequency": 2.9, "cubic_forces_at_classical_thermal_displacements_percent_of_harmonic": 18, "four_phonon_percent_of_heat_carrying_phonons_scattering": 8, "tunnelling_percent_of_conductivity": 18}, "ground_state": {"method": "r²SCAN", "program": "dft", "energy_above_hull_meV_per_atom": 110, "magnetic_order": "antiferromagnetic"}, "notes_on_the_results": {"notes": ["The direction of the lowest principal value lies 32° from the normal to a and b.", "The conductivity would be 7% higher without four-phonon scattering, and unchanged in the relaxation-time approximation.", "Our own correction for the longest sound waves, which phono3py's mesh samples poorly, gives 16% of the conductivity.", "The grains' walls are taken to scatter every phonon. The conductivity in grains includes 0.55 W/(m K) of tunnelling, which was calculated again with the walls' scattering added to the modes' widths. The values by axis within one grain include tunnelling.", "Tunnelling isn't calculated again for the mean values without four-phonon scattering and with one isotope of each element, but is held at 0.55 W/(m K).", "By the fitted force constants, the lowest optical mode at Γ is 87 cm⁻¹, with 68% of its kinetic energy on Ca (50% on Ca3 and 13% on Ca1), 19% on Cr and 13% on N; and the lowest mode of the waves that double the cell, at q = (1/2, 0, 0), is 48 cm⁻¹, with 57% of its kinetic energy on Ca (36% on Ca3 and 13% on Ca1), 23% on N and 20% on Cr (13% on Cr2). A mode can be low because its atoms are heavy, so these shares needn't show which atom is held most loosely.", "A separate calculation of its harmonic spectrum, by frozen waves, found no imaginary mode at its own wavevectors.", "The remaining notes are on the crystal's structure and ground state.", "Without a U, r²SCAN may turn an insulating nitride with moments into a metal: in our tests HSE06 opened a gap of over 0.3 eV in 12 of 40 such metals."]}, "run_times": {"this_property": ["Drawing of randomly displaced supercells: 3 s on 4 vCPUs (Intel Xeon).", "r²SCAN single point, 146 runs (spin-polarised): from 30 s (66 atoms, 18 k-points) to 11 min (110 atoms, 36 k-points) on 16 vCPUs, summing to 7.4 h.", "phono3py and FourPhonon, phonon Boltzmann transport with three-phonon scattering and randomly sampled four-phonon processes, after a fit of force constants to given forces (22 atoms, 315 three-phonon q-points): 23 min on 16 vCPUs (AMD EPYC).", "Together these used 125 vCPU-hours."]}}